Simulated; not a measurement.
{"formula": "ScAl3", "space_group": "Pm-3m", "property": "core-level binding energy in X-ray photoemission", "of": {"line": "Al 2p3/2"}, "method": {"name": "HSE06 without the valence electrons' spin–orbit coupling, with a core electron lifted to the Fermi level on one atom in a supercell of 32 atoms, and the valence electrons relaxed (ΔSCF)", "program": "dft", "known_error": "In our tests without moments, this calculation in HSE06 missed 25 measured lines of B to Ti by 0.45 eV on average, mostly on the low side."}, "notes": ["The energies are the calculation's own, with no measured line to set their scale. In the supercell, the DFT code's search for a lower state of the electrons was off. Satellites, vibrations and surfaces are left out."], "caution": "The crystal's structure or ground state is in some doubt; see the notes after the results.", "values": {"binding_energy_from_the_fermi_level_eV": 72.69, "counted_from": "the Fermi level"}, "structure": {"cell": {"a": 4.086}, "sites": [["Sc", "1a", 0, 0, 0], ["Al", "3c", 0, 0.5, 0.5]], "relaxed_in": "r²SCAN", "starting_structure": "a calculated one from the Materials Project"}, "ground_state": {"method": "r²SCAN", "program": "dft", "energy_above_hull_meV_per_atom": 0, "magnetic_order": "none"}, "notes_on_the_results": {"notes": ["The same calculation in plain r²SCAN gives 74.17 eV. Part of that difference is the core's own, and alike in all of the element's crystals.", "The energies include −0.10 eV, by which a finer search of the k-points moves their zero in the ground state's own functional.", "The remaining notes are on the crystal's structure and ground state.", "Learned potentials relaxed some other structures of this formula and put them higher, and DFT didn't calculate them, so one may still be lower."]}, "run_times": {"this_property": ["HSE06 single point (4 atoms, 432 k-points): 20 s on 16 vCPUs (AMD EPYC).", "HSE06 ΔSCF core-level binding energy from a ground state and a spin-polarised core-hole run (32 atoms, 54 k-points): 3.5 min on 32 vCPUs (AMD EPYC).", "r²SCAN single point (4 atoms, 432 k-points): 3 s on 4 vCPUs (AMD EPYC).", "r²SCAN ΔSCF core-level binding energy from a ground state and a spin-polarised core-hole run (32 atoms, 54 k-points): 22 s on 16 vCPUs (AMD EPYC).", "Together these used 2.1 vCPU-hours."]}}